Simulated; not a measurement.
{"formula": "LuFePoO6", "space_group": "P-31c", "property": "magnetic ordering temperature, exchange couplings and magnons", "method": {"name": "r²SCAN+U (U = 2.5 eV on Fe) fit to collinear orders' energies, with a classical Monte Carlo", "program": "The DFT code and UppASD 6.0.2", "known_error": "On oxides and fluorides with a U it was mostly too low, and came within a quarter of the measured ordering temperature for 7 of 9 in our first test but only 1 of 11 in a second, where it gave 0.1 to 2 times the measured one, and it was far too high for a ferromagnetic iodide."}, "notes": ["The couplings are from the energies of collinear orders, with the relaxed crystal held. 10 runs were made, in cells of up to 36 atoms. The k-meshes have 24 to 48 points.", "The magnons are from linear spin-wave theory without anisotropy.", "The Curie–Weiss temperature is much rougher than an ordering temperature, and can have the wrong sign where couplings compete.", "A coupling's neighbours are the number of such pairs that an atom of its first site has, on average.", "With the same couplings, quantum spins S would have mean-field and Curie–Weiss temperatures (S + 1)/S times as large as these classical ones.", "With a U the couplings and magnons may still be too strong. Classical spins order too low, which can hide that in the temperature.", "The values leave out spin–orbit coupling.", "The remaining notes are on the crystal's structure and ground state.", "Nearly all the compounds of Po from which the hull is built are copies of like elements' compounds, so a missing competing phase is likelier than usual.", "In our tests on oxides, the gap in r²SCAN with a U missed measured ones by 0.5 eV on average, and was about as often too wide as too narrow.", "r²SCAN+U can choose the wrong magnetic order, or give one to a crystal that really has none."], "values": {"neel_temperature_K": 4.3, "mean_field_temperature_K": 5.8, "curie_weiss_temperature_K": -6.1, "model_keeps_the_order": true, "magnon_bandwidth_meV": 0.69, "fastest_magnon_speed_km_per_s": 0.41, "mean_spins_with_what_they_induce_μB": {"Fe": 5.0}, "chief_couplings": [{"pair": "Fe–Fe", "distance_Å": 5.27, "neighbours": 6, "spins": "67% opposed", "J_meV": -0.08}, {"pair": "Fe–Fe", "distance_Å": 5.66, "neighbours": 6, "spins": "33% opposed", "J_meV": 0.03}, {"pair": "Fe–Fe", "distance_Å": 7.73, "neighbours": 6, "spins": "opposed", "J_meV": -0.21}]}, "structure": {"cell": {"a": 5.266, "c": 9.554}, "sites": [["Lu", "2b", 0, 0, 0], ["Fe", "2c", "1/3", "2/3", 0.25], ["Po", "2d", "2/3", "1/3", 0.25], ["O", "12i", -0.0021, 0.3506, 0.6342]], "relaxed_in": "r²SCAN+U (U = 2.5 eV on Fe)", "starting_structure": "a guess, made by putting other elements into another crystal's structure, with its cell estimated from like compounds, by learned potentials and a fit to DFT's volumes"}, "ground_state": {"method": "r²SCAN+U", "program": "dft", "energy_above_hull_meV_per_atom": 70, "magnetic_order": "antiferromagnetic"}, "notes_on_the_results": {"notes": ["They are fitted to E = −Σ J e·e over pairs of unit vectors, so a positive J favours parallel spins. There are 3 couplings, out to 7.7 Å, which take in those of longer bonds. The fit misses the energies by 0.01 meV per spin, where those energies span 1.5 meV per spin.", "All of one atom's couplings add up to: Fe +1.49 meV. In such a sum each counts as positive where it favours this order. In the model, parallel spins lie 1.5 meV per spin above this order, with the structure held.", "In the model this order is stable against every small turn, so no spiral, canting or other order lies lower."]}, "run_times": {"this_property": ["r²SCAN+U single point, 8 runs (36 atoms, spin-polarised): from 20 s to 52 s (both of those: 24 k-points) on 16 vCPUs, summing to 5.0 min.", "r²SCAN+U single point, 2 runs (18 atoms, 48 k-points, spin-polarised): 42 to 58 s each on 4 vCPUs (Intel Xeon).", "UppASD, classical Heisenberg Monte Carlo temperature scan with the model's ground state and spin waves (4 spins and 36 couplings per cell, supercells of some thousands of spins): 15 s on 16 vCPUs (Intel Xeon).", "Together these used 91 vCPU-minutes."]}}